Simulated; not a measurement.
{"subject": "Segregation of Sb in place of Si to the metastable form of the coincidence interface of Si-terminated NiSi2(111) with N-terminated TiN(111)", "series": ["Guests in place of Si at the metastable form of the coincidence interface of Si-terminated NiSi2(111) with N-terminated TiN(111), in which the guest changes", "Sb in place of Si at the interfaces of NiSi2 (fluorite), in which the other material or the faces that meet changes"], "method": "Plane-wave PAW r²SCAN, at a cutoff of 510 eV, with no spin–orbit coupling, zero-point energy or entropy. The periodic cell has 192 sites and one guest for every 0.88 nm² of the interface, 10.1 Å from its images. Its size is fixed, and its second interface, whose atoms are held, is 16.1 Å away across the NiSi2. The learned potential PET-MAD proposed forms at the interface from 85 starts. r²SCAN relaxed 6 of those forms, mostly the likeliest to be lowest. The perfect crystal, in a cell of 96 sites, was searched likewise. Throughout, the perfect crystal included, the guest replaces one Si atom. It may prefer another sort of site, which isn't compared here. A guest beside a vacancy wasn't tried, and a large one may lie lower there. Nor was it tried on the sites of the TiN or inside that, where it may lie lower. Relaxations ran to 0.015 eV/Å, looser than the program's default, on 4 k-points with a Gaussian smearing of 0.25 eV. Each energy is a single point on 27 k-points, at a smearing of 0.15 eV, with a search for lower electronic states, extrapolated to no smearing. In those the program solves a few k-points and interpolates to the rest, which isn't its default, and the search's trials take a coarser mesh. The other cells' meshes are about as dense. The other methods are such single points on r²SCAN's lowest structures, scaled to their own volume of NiSi2: PBEsol (480 eV, lengths × 1.0007) and RPBE (480 eV, lengths × 1.0174). Neighbours are an element's atoms up to 1.25 times as far as its nearest. A segregation energy is a form's energy less that of the guest's lowest form in the perfect crystal, so a negative one means that the interface binds it. Whether the guest would dissolve or precipitate isn't tested.", "known_errors": "In our tests on 6 cases at interfaces, twice the area moved the lowest segregation energy by 0.04 eV on average (8% of the mean size, and at most 0.11 eV), and the change in the work of separation by 0.07 eV on average (8% of the mean size, and at most 0.18 eV). Harder searches on other potentials found a form over 0.05 eV lower, in the bulk or at the interface, in none of 20 random cases, and on the faces in 4 of 20. None of those tests had a compound wire or SiO2. ", "lab_check": "Too few measurements could be compared to pass or fail our segregation energies at interfaces. Against the only one, a loosely measured enthalpy at Al's interface with Al₂O₃, r²SCAN bound the guest too weakly, by 57% of the measured size.", "clean_interface": {"method": "r²SCAN", "surface_cells_of_wire_and_partner": [7, 12], "angle_between_their_shortest_lattice_vectors_deg": 10.9, "wire_strain_percent": 0, "partner_principal_strains_percent": [-2.8, -2.8], "wire_thickness_A": 16.1, "partner_thickness_A": 8.8, "wire_atoms_in_a_full_layer": 21, "wire_atoms_added_at_the_interface": 3, "wires_outer_layers": [{"atoms": 4, "spacing_from_the_partners_first_layer_A": 0.84}, {"atoms": 20, "spacing_from_the_partners_first_layer_A": 2.89}], "pairs_across_the_interface": {"Ni-N": {"shortest_A": 2.85}, "Ni-Ti": {"shortest_A": 3.93}, "Si-N": {"shortest_A": 1.74, "within_2.18_A": {"pairs_per_nm2": 18.2, "mean_A": 1.81}}, "Si-Ti": {"shortest_A": 2.69, "within_3.25_A": {"pairs_per_nm2": 15.9, "mean_A": 2.83}}}, "a_layer_of_the_wire": "It has 3 planes, over which its values are means. The outermost plane is 1.34 Å from the partner's first layer.", "parted_face": "The faces keep the interface's own arrangement or number of atoms, so they aren't both perfect.", "work_of_adhesion_against_a_perfect_face_J_m2": 2.2, "work_of_parting_one_layer_within_the_wire_J_m2": 2.13, "found_by": "learned potentials' searches over translations and the number of the wire's formula units, with the lowest forms relaxed in r²SCAN. The orientation and termination were chosen, and the interface was kept sharp."}, "doubts": ["Some of these results are doubtful; see the notes after them."], "in_the_perfect_crystal": [{"form": "in place of Si", "r²SCAN": {"site_without_the_guest": {"neighbours": "4 Ni at a mean 2.33 Å and 6 Si at a mean 2.69 Å", "Voronoi_volume_A3": 14.0}, "guest_to_neighbours_A": {"Ni": [2.46, 2.46, 2.46, 2.46], "Si": [2.79, 2.79, 2.79, 2.79, 2.79, 2.79]}, "guest_Voronoi_volume_A3": 16.0, "largest_move_of_the_host_A": 0.13, "guest_Bader_charge_e": 0.29}}], "at_the_interface": [{"form": "in place of Si, 1.1 Å from the plane", "such_places_per_nm2": 1.14, "r²SCAN": {"site_without_the_guest": {"neighbours": "1 N at a mean 1.79 Å and 3 Ni at a mean 2.41 Å", "Voronoi_volume_A3": 14.0}, "guest_to_neighbours_A": {"N": [2.1], "Ni": [2.48, 2.52, 2.57], "Si": [2.81, 2.83, 3.0]}, "guest_Voronoi_volume_A3": 16.0, "largest_move_of_the_host_A": 0.22, "guest_Bader_charge_e": 0.79, "segregation_energy_eV": -1.32}}, {"form": "in place of Si, 1.1 Å from the plane", "such_places_per_nm2": 1.14, "r²SCAN": {"site_without_the_guest": {"neighbours": "1 N at a mean 1.81 Å and 3 Ni at a mean 2.42 Å", "Voronoi_volume_A3": 13.8}, "guest_to_neighbours_A": {"N": [2.13], "Ni": [2.44, 2.51, 2.58], "Si": [2.81, 2.86, 2.96, 3.06, 3.43]}, "guest_Voronoi_volume_A3": 15.9, "largest_move_of_the_host_A": 0.3, "guest_Bader_charge_e": 0.77, "segregation_energy_eV": -1.29}}, {"form": "in place of Si, 1.2 Å from the plane", "such_places_per_nm2": 1.14, "r²SCAN": {"site_without_the_guest": {"neighbours": "1 N at a mean 1.78 Å and 3 Ni at a mean 2.40 Å", "Voronoi_volume_A3": 14.3}, "guest_to_neighbours_A": {"N": [2.06], "Ni": [2.48, 2.5, 2.51], "Si": [2.79, 2.87, 2.92, 3.4]}, "guest_Voronoi_volume_A3": 16.5, "largest_move_of_the_host_A": 0.23, "guest_Bader_charge_e": 0.79, "segregation_energy_eV": -1.16}}, {"form": "in place of Si, 1.2 Å from the plane", "such_places_per_nm2": 1.14, "r²SCAN": {"site_without_the_guest": {"neighbours": "1 N at a mean 1.79 Å and 3 Ni at a mean 2.39 Å", "Voronoi_volume_A3": 13.8}, "guest_to_neighbours_A": {"N": [2.08], "Ni": [2.43, 2.45, 2.56], "Si": [2.76, 2.94, 2.94, 3.02]}, "guest_Voronoi_volume_A3": 15.8, "largest_move_of_the_host_A": 0.22, "guest_Bader_charge_e": 0.77, "segregation_energy_eV": -1.12}}, {"form": "in place of Si, 2.9 Å from the plane (the roomiest site)", "such_places_per_nm2": 1.14, "r²SCAN": {"site_without_the_guest": {"neighbours": "4 Ni at a mean 2.34 Å and 5 Si at a mean 2.74 Å", "Voronoi_volume_A3": 15.1}, "guest_to_neighbours_A": {"Ni": [2.42, 2.44, 2.52, 2.59], "Si": [2.73, 2.8, 2.88, 3.0, 3.09, 3.17]}, "guest_Voronoi_volume_A3": 17.4, "largest_move_of_the_host_A": 0.23, "guest_Bader_charge_e": 0.34, "segregation_energy_eV": -1.1}}, {"form": "in place of Si, 2.9 Å from the plane", "such_places_per_nm2": 1.14, "r²SCAN": {"site_without_the_guest": {"neighbours": "5 Ni at a mean 2.34 Å and 5 Si at a mean 2.82 Å", "Voronoi_volume_A3": 13.7}, "guest_to_neighbours_A": {"Ni": [2.38, 2.44, 2.45, 2.51, 2.6], "Si": [2.8, 2.84, 2.91, 3.03, 3.04, 3.31]}, "guest_Voronoi_volume_A3": 15.9, "largest_move_of_the_host_A": 0.26, "guest_Bader_charge_e": 0.32, "segregation_energy_eV": -0.8}}], "lowest_form": {"segregation_energy_eV": {"r²SCAN": -1.32, "PBEsol": -1.23, "RPBE": -1.1}, "agreement": "The methods agree on the sign. In r²SCAN, PBEsol and RPBE the interface binds the guest. They span 0.22 eV, or 17% of the largest."}, "cohesion": {"method": "The cell is parted between its two materials by 13 Å of vacuum, with a dipole correction, and relaxed. The change in the work of separation is the guest's energy on the faces less that in its lowest form at the interface (Rice and Wang's measure), so a positive one strengthens it and a negative one embrittles it. This is ideal brittle parting, with no plasticity, and it matters only as far as the guest gathers there. r²SCAN relaxed 4 of the potential's forms on the faces. The two materials stay joined at the cell's second interface.", "lab_check": "This sort missed its lab check, of the sign of a guest's effect on adhesion. With the guest in the lowest form that counted on either face, r²SCAN (in some cases r²SCAN+rVV10) had the right sign in 12 of 13 cases where it lowers a measured adhesion, and in 6 of 11 where it raises one (3 of 11 before we found values on oxides' faces unsound, and stopped counting them). With the guest kept on the wire's face those were 9 of 13 and 9 of 11. Most of the measurements are loose, and a bare face can be far more reactive than a real one.", "doubts": ["Some of these results are doubtful; see the notes after them."], "with_the_guest_on_the_face_of_the_wire": {"form": "0.2 Å beyond the outermost plane of the face of NiSi2, with one Si site left empty 2.4 Å away", "r²SCAN": {"site_without_the_guest": {"neighbours": "4 Ni at a mean 2.62 Å and 3 Si at a mean 2.53 Å"}, "guest_off_that_site_A": 2.37, "guest_to_neighbours_A": {"Ni": [2.56, 2.61], "Si": [2.69, 2.92, 3.33]}, "largest_move_of_the_host_A": 0.25, "guest_Bader_charge_e": 0.2, "change_in_work_function_eV": 0.0, "segregation_energy_eV": -3.32}, "change_in_work_of_separation_eV_per_guest": {"r²SCAN": -2.01, "PBEsol": -1.71, "RPBE": -1.63}}, "with_the_guest_on_the_face_of_the_other_material": {"form": "1.4 Å beyond the outermost plane of the face of TiN, with one Si site left empty on the other face", "r²SCAN": {"site_without_the_guest": {"neighbours": "3 Ni at a mean 2.31 Å and 4 Si at a mean 2.66 Å"}, "guest_to_neighbours_A": {"N": [2.07, 2.07, 2.08]}, "largest_move_of_the_host_A": 0.23, "guest_Bader_charge_e": 1.77, "change_in_work_function_eV": -2.11}}, "notes_on_the_results": {"doubts": ["Relaxed again without the guest, the host of the form on the TiN ends in another form, 0.24 eV below the clean parted cell in r²SCAN. The guest's energies there count from that host. If it takes that form only once the guest has gone, they're too high by as much.", "The clean NiSi2 parts more easily within itself, so this isn't where the joint would break, and its own atoms may also gain by staying on the other face.", "So its faces are metastable, and the value of a guest that disturbs them is unsure by up to about 1.4 eV."]}}, "structure": {"about": "The lowest form at the interface, relaxed in r²SCAN, in Å, from the guest outwards. The interface is normal to z.", "cell": [[9.52, 3.298, 0.0], [-7.616, 6.596, 0.0], [-0.098, -0.269, 24.873]], "atoms": "Sb 0.00 0.00 0.00; N -0.51 0.63 1.93; Ni -1.80 1.16 -1.24; Ni 2.05 0.95 -1.10; Ni -0.05 -2.36 -1.00; Si 0.19 2.11 -1.85; Si -1.70 -1.17 -1.93; N 0.49 -2.14 1.97; Si 2.05 -1.25 -1.81; N 2.43 0.07 1.89; Ti -0.90 -1.01 2.99; Ti 1.08 1.27 2.91; Si 1.86 3.03 -0.02; N -2.56 -1.54 1.99; Si 1.60 -3.09 1.00; Si -3.55 -0.10 -0.75; N 1.49 2.92 1.74; Si -1.71 3.35 -0.06; Si 3.59 -0.94 0.93; Ti -1.83 1.78 2.87; Si -1.69 1.01 -3.46; Ti 1.95 -1.44 3.16; Si 0.21 -2.36 -3.29; Si 2.11 0.94 -3.35; Si -1.68 -3.74 0.05; Ni 2.04 -3.43 -1.05; N -1.57 3.43 1.72; N -3.53 1.25 1.96; Ni -3.47 -2.33 -1.11; Ni 0.19 4.20 -1.12; N 0.71 -0.37 4.28; N 3.14 -2.49 1.85; Si -3.93 -1.99 1.01; Si -3.66 2.28 -1.74; Ni 4.05 -2.06 -1.04; Ni 0.24 2.07 -4.21; Ni -1.68 -1.22 -4.22; Si 3.99 1.91 -1.81; N -2.10 0.16 4.30; N -1.54 -4.16 1.79; N -0.21 2.35 4.19; Ti -0.01 -3.74 3.07; Ni 2.08 -1.24 -4.20; Ti 0.08 3.97 2.87; Ti -3.68 -0.36 3.22; Si 0.22 -0.12 -4.96; Ti 3.86 0.76 3.17; Si -4.94 0.76 1.03; N -1.21 -2.62 4.30; Ti -2.76 -3.22 3.10; N 2.61 1.84 4.30; N 5.05 -0.26 1.78; Si 0.20 4.28 -3.36; Si -3.59 -2.35 -3.39; N -5.16 -0.88 1.81; Ti -0.55 0.71 5.48; N 1.65 -3.14 4.34; Si 4.02 -2.26 -3.32; N 3.61 -0.94 4.31; Ni -5.60 0.76 -1.13; Ni -3.63 2.11 -4.16; Ti 0.39 -2.06 5.53; Ti 2.32 0.19 5.52; N -3.02 2.89 4.29; Si -3.62 -0.11 -4.88; Si -1.69 3.18 -4.92; Ti -4.63 2.42 3.21; Ti 4.89 -2.08 3.05; Ni 4.02 2.01 -4.20; Si 2.13 3.17 -4.92; Si -1.70 -3.43 -4.93; Ti -2.47 -1.52 5.57; N -4.05 -2.05 4.36; Si 5.98 -1.20 -1.73; Si 2.09 -3.43 -4.92; Si 4.01 -0.16 -4.94; Ti 1.38 2.92 5.53; Si -5.53 0.93 -3.38; Ti -3.37 1.26 5.56; N -6.12 1.89 1.84; Ti -1.49 3.43 5.52; N -5.01 0.73 4.36; Si 0.22 2.07 -6.50; Si -1.68 -1.22 -6.50; N -0.87 -0.91 6.75; Si 2.10 -1.23 -6.49; Ti 3.28 -2.59 5.55; N 1.07 1.30 6.76; N 1.99 -1.48 6.70; Ti -1.52 -4.26 5.56; N -1.78 1.80 6.80; Ni 0.22 -0.12 -7.30; Ti -6.62 0.18 3.09; Ni 5.93 -1.23 -4.20; Ti 5.17 -0.39 5.56; Si -3.62 2.09 -6.46; N 0.02 -3.69 6.78; Ti -5.31 -0.91 5.59; N -3.71 -0.39 6.81; N 3.92 0.70 6.77; N 6.44 -1.54 4.28; Si 4.00 2.05 -6.48; Si -7.45 2.01 -1.69; N 0.09 3.99 6.84; Ti 0.82 -0.35 7.91; N -2.78 -3.17 6.82; Ni -3.61 -0.12 -7.18; Ni -1.70 3.16 -7.25; Ni 2.12 3.19 -7.26; Ni -1.71 -3.42 -7.27; Si -1.72 0.96 -8.00; Ti -2.07 0.19 8.04; Ni 2.09 -3.41 -7.28; Ni 4.00 -0.15 -7.28; Si 2.12 0.99 -8.03; Si 0.19 -2.32 -8.04; Ti -0.17 2.31 8.09; Ti -1.23 -2.50 8.06; N -4.68 2.35 6.77; Ti -6.25 1.80 5.57; N 4.89 -2.10 6.78; Ti 1.58 -3.07 7.94; Ti 2.73 1.80 8.07; Ti 3.56 -1.06 7.92; Ni -7.42 2.08 -4.17; Si 5.92 -1.23 -6.49; N -7.88 1.24 4.28; Si -3.62 -2.30 -8.00; Si 0.20 4.27 -8.03; Ti -3.13 2.82 8.06; Ti -4.03 -2.11 8.06; N -0.42 0.62 9.23; Si 4.02 -2.34 -8.03; N 0.38 -1.91 9.09; N 2.43 0.11 9.09; N -6.59 0.18 6.82; Ti -5.04 0.74 8.05; Si 0.22 -0.12 -9.61; N 1.45 2.91 9.16; N -2.52 -1.40 9.31; Si -5.49 0.97 -8.00; N -1.53 3.36 9.16; N -3.44 1.15 9.31; N 3.17 -2.68 9.10; Si -7.42 2.08 -6.47; N -1.55 -4.16 9.16; Si -3.61 -0.12 -9.52; Si -1.70 3.15 -9.58; Si 2.13 3.19 -9.59; Si -1.72 -3.41 -9.59; Si 2.09 -3.41 -9.60; Si 4.00 -0.14 -9.60; Si 0.08 -0.68 10.39; Ti 6.37 -1.52 8.12; Ni -1.73 0.93 -10.30; N 5.03 -0.46 9.26; Ni 0.16 -2.31 -10.36; Ni 2.14 1.01 -10.35; N -5.19 -0.93 9.32; Si -3.71 -0.39 10.19; Si 3.64 -0.23 10.39; Ni -3.63 -2.28 -10.30; Ni 0.20 4.28 -10.36; Si 2.27 -3.55 10.40; Si 0.18 2.03 -11.05; Si 2.11 -1.22 -11.08; N -6.25 1.96 9.26; Ni 4.02 -2.37 -10.35; Ti -7.83 1.33 8.12; Si 1.85 2.89 10.83; Si -1.74 3.04 10.83; Si -1.74 -1.23 -11.20; Si -1.72 -3.81 10.84; Ni -1.87 -1.53 11.37; Ni -5.46 0.98 -10.30; Ni 0.01 1.78 11.63; Ni 2.00 -1.49 11.59; Si -3.58 2.05 -11.20; Ni -3.64 1.77 11.38; Si 4.01 2.12 -11.20; Ni 3.89 1.88 11.38; Si 1.96 0.71 12.14; Si -1.82 0.63 12.21; Si 0.12 -2.62 12.13; Si 5.88 -1.17 -11.06; Si 0.10 4.01 12.19; Si 3.93 -2.56 12.14; Si -3.78 -2.54 12.21; Ni 5.83 -1.40 11.61; Si -5.53 0.74 12.22; Si -7.36 2.08 -11.06; Ni -7.44 1.75 11.61"}, "notes_on_the_results": {"doubts": ["The clean interface is only metastable. "]}, "run_times": ["relaxations with the learned potential PET-MAD, which propose the guest's sites, 3 runs (96 to 192 atoms): 75 to 788 s each on 16 vCPUs (AMD EPYC).", "r²SCAN relaxation, 10 runs (96 to 192 atoms): 94 to 1,052 s each on 8 vCPUs (AMD EPYC, Intel Xeon).", "r²SCAN single point, with a search for lower electronic states, in the DFT code, 2 runs (96 atoms): 442 to 583 s each on 8 vCPUs (AMD EPYC, Intel Xeon).", "PBEsol stresses of the perfect crystal, for its lattice, in the DFT code (3 atoms): 6 s on 16 vCPUs (AMD EPYC).", "PBEsol single point, with a search for lower electronic states, in the DFT code, 2 runs (96 atoms): 231 to 761 s each on 8 vCPUs (AMD EPYC, Intel Xeon).", "RPBE stresses of the perfect crystal, for its lattice, in the DFT code (3 atoms): 6 s on 16 vCPUs (AMD EPYC).", "RPBE single point, with a search for lower electronic states, in the DFT code, 2 runs (96 atoms): 277 to 297 s each on 8 vCPUs (AMD EPYC, Intel Xeon).", "r²SCAN single point, with a search for lower electronic states, in the DFT code, 8 runs (192 atoms): 766 to 1,168 s each on 16 vCPUs (AMD EPYC, Intel Xeon).", "PBEsol single point, with a search for lower electronic states, in the DFT code, 6 runs (192 atoms): 480 to 1,079 s each on 16 vCPUs (AMD EPYC, AMD EPYC 9755, Intel Xeon).", "RPBE single point, with a search for lower electronic states, in the DFT code, 4 runs (192 atoms): 628 to 1,097 s each on 16 vCPUs (AMD EPYC, Intel Xeon).", "r²SCAN relaxation, 7 runs (192 atoms): 299 to 1,005 s each on 16 vCPUs (AMD EPYC, Intel Xeon Platinum 8124M).", "r²SCAN single point, with a search for lower electronic states, in the DFT code, 3 runs (192 atoms): 78 to 111 s each on one H100.", "RPBE single point, with a search for lower electronic states, in the DFT code, 2 runs (192 atoms): 36 to 38 s each on one H100."]}